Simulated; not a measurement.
{"material": "ZrB₂ on Ga₂AsP(001)", "family": "semiconductors under one contact", "design": {"semiconductor": "Ga2AsP", "face": "(001)", "contact": "ZrB2"}, "name": "ZrB₂ on Ga₂AsP(001)", "semiconductor": "Ga2AsP", "semiconductor_face": "(001)", "contact": "ZrB2", "contact_structure": "AlB₂ type", "contact_space_group": "P6/mmm", "spin": "none, so any magnetic order is left out", "terminating_element": null, "segregated_element": null, "method": "Periodic cells of alternating semiconductor and contact, each with two interfaces and its own orientation of the contact, which takes the strain. The learned potential PET-MAD chose each cell's endings and arrangement. Our DFT code then relaxed all but the semiconductor's middle in r²SCAN (PAW, 480 eV). A barrier joins r²SCAN's Fermi level to the bulk's HSE06 band edges through the electrostatic potential in that middle, with spin–orbit coupling in the valence edge. It and the interface energy are means of the cell's two interfaces. The interface energy is against the bulk semiconductor and the strained contact, whose strain energy is the learned potential's, at the chemical potentials given, which are in the middle of any range that is left free, and against the pure element for any added atoms. That with no reservoir has each cell at the potentials that favour it least, of those that the two crystals allow with the difference between the two mixed elements held as given. A relaxation has settled once its forces are under 0.12 eV/Å and the next step promises under 0.03 eV, or once they are under 0.35 eV/Å and two steps have gained under 0.03 eV.", "check_against_measurements": {"summary": "The calculated electron barriers were compared with 84 published values, for cleanly laid metals and a few silicides on 16 semiconductors, and their difference between two semiconductors under one contact was 0.42 eV off (root mean square), or 0.38 eV without two partly finished cases. Diamond, SiC, GaN and ZnO were then set aside, as their barriers had been 0.6 to 1.2 eV off in separate checks of changing the contact, and on the other eleven it was 0.30 eV off, against 0.58 eV for predicting none, with barriers that were 0.16 eV too low on average, and nearly 0.4 eV on ZnS, ZnTe and CdTe. The difference between two contacts on one III–V crystal was worse than predicting none, and so was that between two nitrides or other such compounds on Si or Ge. On Ge, counting a later comparison, six of the seven contacts that were calculated under 0.35 eV measure 0.49 to 0.60. The ordered alloys, InAs, GaSb, AlSb, AlP, BP, BAs, BeTe, CdSe, the polar faces of CdS, compound contacts on any of these but Si and Ge, hole barriers, interface energies and the effect of changing the face are unchecked.", "properties": {"electron barrier": {"bar": "missed, with an error in a change of 0.42 eV, against a bar of 0.40 and 1.50 for predicting no change, once two partly finished cases are counted", "least_change_taken_as_resolved": "0.45 eV"}}, "failed": {"a barrier's change between two contacts on one III–V crystal": "an error in a change of 0.22 eV, against a bar of 0.40 and 0.17 for predicting no change", "a barrier's change between two nitrides or other such compounds on Si or Ge": "an error in a change of 0.36 eV, against a bar of 0.40 and 0.26 for predicting no change"}}, "notes": ["arsenic's chemical potential is against its layers as r²SCAN relaxed them, which lie much further apart than in grey arsenic", "every interface is clean and at 0 K; the search lets the outer 3 to 4 Å of each crystal mix, which for a reactive metal can take up most or all of the contact, as that may be only 11 Å thick", "the search is short and can miss the lowest arrangement, and the barriers have no image lowering or band bending", "the k-mesh is shifted to leave out the zone's centre, so states at a band's very edge aren't sampled; a negative barrier means that the Fermi level lies in the band, and its size is rough", "VASP supplied the band edges' small steps from the k-mesh to the true extrema, and the spin–orbit shift", "the two mixed elements' chemical potentials differ as the energies of formation of GaAs and GaP do, or as nearly as the contact allows", "Ga₂AsP is an ordered crystal, which stands for the alloy with equal parts"], "caution": "Some of these results are doubtful; see the notes after them.", "electron_barrier_eV": 0.78, "hole_barrier_eV": 1.02, "hse06_band_gap_eV": 1.81, "interface_energy_J_per_m2": 1.37, "interface_energy_with_no_reservoir_J_per_m2": 3.04, "values_are": "means over the cells", "cells_without_a_result": 0, "barrier_standard_error_eV": 0.1, "barrier_standard_error_is": "from the 0.14 eV by which such a contact's cells usually scatter", "chemical_potentials_against_the_elements_eV": {"Ga": -0.44, "As": -0.44, "P": -0.59, "Zr": -1.6, "B": -0.8}, "cells": [{"contact_face": "(0001)", "contact_strains_percent": [1.3, -2.5], "area_angstrom2": 77.2, "formula": "As25B72Ga45P25Zr45", "electron_barrier_eV": 0.72, "hole_barrier_eV": 1.09, "interface_energy_J_per_m2": 1.51, "rough_electron_barriers_at_the_semiconductors_upper_and_lower_faces_from_the_field_in_its_middle_eV": [0.66, 0.79], "k_mesh": [6, 2, 1], "largest_force_eV_per_angstrom": 0.08, "relaxation_settled": true, "thickest_mixed_layer_angstrom": 0.0, "contact_atoms": 117, "contact_atoms_over_3.6_angstrom_from_the_semiconductors": 99, "structure_from_the_learned_potential": {"lattice_angstrom": [[3.93, 3.931, 0.0], [-11.791, 7.861, 0.0], [-2.766, 2.784, 43.311]], "species": ["B", "B", "B", "B", "B", "B", "B", "B", "B", "B", "B", "B", "B", "B", "B", "B", "B", "B", "Zr", "Zr", "Zr", "Zr", "Zr", "Zr", "Zr", "Zr", "Zr", "P", "P", "P", "P", "P", "Ga", "Ga", "Ga", "Ga", "Ga", "As", "As", "As", "As", "As", "Ga", "Ga", "Ga", "Ga", "Ga", "P", "P", "P", "P", "P", "Ga", "Ga", "Ga", "Ga", "Ga", "As", "As", "As", "As", "As", "Ga", "Ga", "Ga", "Ga", "Ga", "P", "P", "P", "P", "P", "Ga", "Ga", "Ga", "Ga", "Ga", "As", "As", "As", "As", "As", "Ga", "Ga", "Ga", "Ga", "Ga", "P", "P", "P", "P", "P", "Ga", "Ga", "Ga", "Ga", "Ga", "As", "As", "As", "As", "As", "Ga", "Ga", "Ga", "Ga", "Ga", "P", "P", "P", "P", "P", "Ga", "Ga", "Ga", "Ga", "Ga", "As", "As", "As", "As", "As", "Zr", "Zr", "Zr", "Zr", "Zr", "Zr", "Zr", "Zr", "Zr", "B", "B", "B", "B", "B", "B", "B", "B", "B", "B", "B", "B", "B", "B", "B", "B", "B", "B", "Zr", "Zr", "Zr", "Zr", "Zr", "Zr", "Zr", "Zr", "Zr", "B", "B", "B", "B", "B", "B", "B", "B", "B", "B", "B", "B", "B", "B", "B", "B", "B", "B", "Zr", "Zr", "Zr", "Zr", "Zr", "Zr", "Zr", "Zr", "Zr", "B", "B", "B", "B", "B", "B", "B", "B", "B", "B", "B", "B", "B", "B", "B", "B", "B", "B", "Zr", "Zr", "Zr", "Zr", "Zr", "Zr", "Zr", "Zr", "Zr"], "cartesian_positions_angstrom": [[-3.083, 5.7, -16.245], [-2.628, 3.962, -16.245], [-4.832, 6.125, -16.244], [-5.287, 7.862, -16.244], [2.15, 4.367, -16.246], [-3.947, 2.647, -16.244], [-10.065, 7.457, -16.242], [-3.969, 9.177, -16.241], [0.409, 4.824, -16.242], [-0.469, 1.754, -16.242], [-1.766, 7.026, -16.241], [-7.447, 10.07, -16.239], [-6.148, 4.8, -16.24], [1.277, 1.317, -16.239], [-8.326, 7.0, -16.237], [-0.911, 3.513, -16.24], [2.599, 2.648, -16.238], [-7.006, 8.311, -16.234], [0.828, 3.066, -14.566], [-8.751, 8.766, -14.56], [-4.337, 4.386, -14.524], [-1.352, 5.328, -14.525], [-6.561, 6.5, -14.522], [-3.572, 7.439, -14.519], [-2.196, 2.171, -14.52], [-5.717, 9.647, -14.516], [-0.023, 0.017, -14.475], [-9.879, 7.619, -12.543], [2.006, 4.146, -12.542], [-5.795, 7.946, -12.533], [-2.052, 3.845, -12.533], [-1.971, 7.857, -12.51], [-7.84, 7.834, -11.239], [-0.024, 3.96, -11.224], [-11.794, 7.858, -11.142], [-3.937, 3.932, -11.12], [-3.924, 7.852, -11.113], [-7.887, 9.793, -9.772], [0.025, 1.992, -9.77], [-7.843, 5.912, -9.742], [-0.017, 5.881, -9.735], [-3.932, 5.891, -9.703], [-5.911, 9.828, -8.332], [-1.948, 1.962, -8.328], [-9.826, 9.824, -8.3], [-5.899, 5.908, -8.278], [-1.964, 5.883, -8.277], [-9.832, 7.853, -6.968], [-5.896, 3.929, -6.955], [-5.896, 7.876, -6.959], [1.97, 3.933, -6.968], [-1.965, 3.913, -6.958], [-7.861, 7.862, -5.61], [-3.93, 3.931, -5.61], [-3.93, 7.862, -5.61], [0.0, 0.0, -5.61], [0.0, 3.931, -5.61], [-7.861, 9.827, -4.171], [-3.93, 5.896, -4.171], [-7.861, 5.896, -4.171], [0.0, 1.965, -4.171], [0.0, 5.896, -4.171], [-9.826, 9.827, -2.731], [-5.896, 5.896, -2.731], [-5.896, 9.827, -2.731], [-1.965, 1.965, -2.731], [-1.965, 5.896, -2.731], [-9.826, 7.862, -1.39], [-5.896, 3.931, -1.39], [-5.896, 7.862, -1.39], [1.965, 3.931, -1.39], [-1.965, 3.931, -1.39], [-7.861, 7.862, -0.048], [-3.93, 3.931, -0.048], [-3.93, 7.862, -0.048], [0.0, 0.0, -0.048], [0.0, 3.931, -0.048], [-7.861, 9.827, 1.39], [-3.93, 5.896, 1.39], [-7.861, 5.896, 1.39], [0.0, 1.965, 1.39], [0.0, 5.896, 1.39], [-9.826, 9.827, 2.83], [-5.896, 5.896, 2.83], [-5.896, 9.827, 2.83], [-1.965, 1.965, 2.83], [-1.965, 5.896, 2.83], [-9.826, 7.862, 4.172], [-5.896, 3.931, 4.172], [-5.896, 7.862, 4.172], [1.965, 3.931, 4.172], [-1.965, 3.931, 4.172], [-7.861, 7.862, 5.513], [-3.93, 3.931, 5.513], [-3.93, 7.862, 5.513], [0.0, 0.0, 5.513], [0.0, 3.931, 5.513], [-7.857, 9.826, 6.952], [-3.918, 5.896, 6.964], [-7.86, 5.89, 6.957], [-0.0, 1.969, 6.954], [-0.016, 5.895, 6.962], [-1.974, 1.976, 8.372], [1.969, 1.976, 8.377], [-5.89, 5.887, 8.378], [-5.895, 9.813, 8.385], [-1.966, 5.897, 8.425], [-9.824, 7.862, 9.71], [1.974, 3.949, 9.719], [-5.912, 7.839, 9.733], [-5.884, 3.952, 9.765], [-1.977, 3.905, 9.762], [-7.851, 11.778, 11.04], [0.017, 3.922, 11.042], [-3.948, 7.866, 11.046], [-7.88, 7.883, 11.063], [-3.927, 3.926, 11.13], [0.218, 1.96, 12.526], [-7.836, 9.847, 12.526], [-8.057, 5.889, 12.536], [-3.765, 5.959, 12.553], [-0.125, 5.824, 12.552], [-4.105, 8.011, 14.604], [0.252, 3.706, 14.611], [-1.928, 5.856, 14.634], [-9.404, 9.364, 14.632], [-6.24, 10.205, 14.634], [-0.625, 0.583, 14.654], [-7.15, 7.19, 14.669], [-2.752, 2.8, 14.671], [-5.021, 4.977, 14.673], [-8.046, 10.643, 16.349], [-7.594, 8.924, 16.351], [-10.664, 8.031, 16.354], [0.676, 1.917, 16.355], [-8.906, 7.605, 16.355], [-8.453, 5.859, 16.357], [1.997, 3.232, 16.356], [-1.034, 2.367, 16.359], [-4.544, 3.228, 16.361], [-3.687, 6.278, 16.361], [-6.742, 5.41, 16.361], [-0.16, 5.432, 16.361], [-3.232, 4.548, 16.362], [-5.843, 8.476, 16.36], [-5.412, 6.73, 16.363], [1.568, 4.978, 16.362], [-2.37, 7.593, 16.364], [-1.476, 4.116, 16.365], [-0.613, 0.611, 18.137], [-9.348, 9.348, 18.133], [-2.794, 2.798, 18.141], [0.262, 3.67, 18.139], [-4.982, 4.98, 18.142], [-1.923, 5.855, 18.14], [-7.163, 7.166, 18.139], [-4.107, 8.038, 18.14], [-6.289, 10.222, 18.134], [-8.04, 10.654, 19.925], [-8.914, 7.598, 19.925], [1.568, 4.976, 19.927], [0.694, 1.918, 19.926], [-4.545, 3.23, 19.928], [-1.489, 4.103, 19.927], [-6.73, 5.414, 19.928], [-3.673, 6.286, 19.928], [-5.857, 8.471, 19.926], [-10.651, 8.042, 19.925], [-7.595, 8.917, 19.926], [-1.043, 2.364, 19.927], [2.014, 3.237, 19.926], [-3.227, 4.548, 19.929], [-0.169, 5.422, 19.928], [-5.411, 6.732, 19.928], [-2.353, 7.606, 19.928], [-8.468, 5.86, 19.926], [-0.611, 0.613, 21.715], [-9.346, 9.349, 21.713], [-2.794, 2.798, 21.716], [0.263, 3.671, 21.713], [-4.978, 4.982, 21.716], [-1.921, 5.855, 21.713], [-7.162, 7.166, 21.714], [-4.105, 8.04, 21.713], [-6.289, 10.223, 21.713], [-8.04, 10.655, 23.502], [-8.913, 7.598, 23.501], [1.568, 4.977, 23.502], [0.695, 1.92, 23.502], [-4.545, 3.231, 23.501], [-1.487, 4.104, 23.501], [-6.728, 5.416, 23.501], [-3.671, 6.29, 23.501], [-5.855, 8.473, 23.501], [-10.651, 8.043, 23.502], [-7.594, 8.917, 23.502], [-1.042, 2.366, 23.502], [2.014, 3.238, 23.502], [-3.225, 4.55, 23.502], [-0.169, 5.423, 23.502], [-5.409, 6.735, 23.501], [-2.353, 7.607, 23.501], [-8.467, 5.861, 23.501], [-0.612, 0.615, 25.294], [-9.347, 9.347, 25.294], [-2.794, 2.799, 25.29], [0.264, 3.673, 25.292], [-4.976, 4.984, 25.292], [-1.921, 5.856, 25.29], [-7.16, 7.169, 25.29], [-4.102, 8.045, 25.292], [-6.289, 10.224, 25.29]]}, "structure_relaxed_in_r2scan": {"lattice_angstrom": [[3.93, 3.931, 0.0], [-11.791, 7.861, 0.0], [-2.773, 2.781, 43.304]], "species": ["B", "B", "B", "B", "B", "B", "B", "B", "B", "B", "B", "B", "B", "B", "B", "B", "B", "B", "Zr", "Zr", "Zr", "Zr", "Zr", "Zr", "Zr", "Zr", "Zr", "P", "P", "P", "P", "P", "Ga", "Ga", "Ga", "Ga", "Ga", "As", "As", "As", "As", "As", "Ga", "Ga", "Ga", "Ga", "Ga", "P", "P", "P", "P", "P", "Ga", "Ga", "Ga", "Ga", "Ga", "As", "As", "As", "As", "As", "Ga", "Ga", "Ga", "Ga", "Ga", "P", "P", "P", "P", "P", "Ga", "Ga", "Ga", "Ga", "Ga", "As", "As", "As", "As", "As", "Ga", "Ga", "Ga", "Ga", "Ga", "P", "P", "P", "P", "P", "Ga", "Ga", "Ga", "Ga", "Ga", "As", "As", "As", "As", "As", "Ga", "Ga", "Ga", "Ga", "Ga", "P", "P", "P", "P", "P", "Ga", "Ga", "Ga", "Ga", "Ga", "As", "As", "As", "As", "As", "Zr", "Zr", "Zr", "Zr", "Zr", "Zr", "Zr", "Zr", "Zr", "B", "B", "B", "B", "B", "B", "B", "B", "B", "B", "B", "B", "B", "B", "B", "B", "B", "B", "Zr", "Zr", "Zr", "Zr", "Zr", "Zr", "Zr", "Zr", "Zr", "B", "B", "B", "B", "B", "B", "B", "B", "B", "B", "B", "B", "B", "B", "B", "B", "B", "B", "Zr", "Zr", "Zr", "Zr", "Zr", "Zr", "Zr", "Zr", "Zr", "B", "B", "B", "B", "B", "B", "B", "B", "B", "B", "B", "B", "B", "B", "B", "B", "B", "B", "Zr", "Zr", "Zr", "Zr", "Zr", "Zr", "Zr", "Zr", "Zr"], "cartesian_positions_angstrom": [[-3.077, 5.702, -16.235], [-2.622, 3.962, -16.241], [-4.827, 6.125, -16.236], [-5.282, 7.863, -16.244], [2.155, 4.367, -16.244], [-3.942, 2.645, -16.24], [-10.06, 7.457, -16.246], [-3.964, 9.18, -16.242], [0.416, 4.823, -16.237], [-0.462, 1.757, -16.24], [-1.76, 7.021, -16.241], [-7.443, 10.067, -16.243], [-6.145, 4.807, -16.242], [1.283, 1.322, -16.241], [-8.322, 7.001, -16.242], [-0.903, 3.509, -16.237], [2.604, 2.64, -16.243], [-7.002, 8.315, -16.241], [0.853, 3.071, -14.534], [-8.755, 8.75, -14.541], [-4.353, 4.379, -14.51], [-1.339, 5.304, -14.516], [-6.566, 6.526, -14.522], [-3.554, 7.449, -14.507], [-2.195, 2.179, -14.527], [-5.708, 9.645, -14.529], [-0.022, 0.013, -14.468], [-9.893, 7.626, -12.526], [2.01, 4.195, -12.522], [-5.787, 7.948, -12.517], [-2.074, 3.86, -12.514], [-1.967, 7.828, -12.485], [-7.842, 7.833, -11.25], [-0.026, 3.962, -11.238], [-11.801, 7.863, -11.146], [-3.953, 3.94, -11.115], [-3.911, 7.847, -11.115], [-7.886, 9.796, -9.765], [0.02, 1.996, -9.761], [-7.842, 5.912, -9.738], [-0.021, 5.882, -9.731], [-3.935, 5.894, -9.688], [-5.907, 9.83, -8.327], [-1.956, 1.962, -8.322], [-9.827, 9.826, -8.297], [-5.903, 5.908, -8.27], [-1.964, 5.884, -8.271], [-9.831, 7.856, -6.96], [-5.897, 3.931, -6.945], [-5.897, 7.879, -6.95], [1.97, 3.934, -6.959], [-1.965, 3.915, -6.948], [-7.861, 7.862, -5.61], [-3.93, 3.931, -5.61], [-3.93, 7.862, -5.61], [0.0, 0.0, -5.61], [0.0, 3.931, -5.61], [-7.861, 9.827, -4.171], [-3.93, 5.896, -4.171], [-7.861, 5.896, -4.171], [0.0, 1.965, -4.171], [0.0, 5.896, -4.171], [-9.826, 9.827, -2.731], [-5.896, 5.896, -2.731], [-5.896, 9.827, -2.731], [-1.965, 1.965, -2.731], [-1.965, 5.896, -2.731], [-9.826, 7.862, -1.39], [-5.896, 3.931, -1.39], [-5.896, 7.862, -1.39], [1.965, 3.931, -1.39], [-1.965, 3.931, -1.39], [-7.861, 7.862, -0.048], [-3.93, 3.931, -0.048], [-3.93, 7.862, -0.048], [0.0, 0.0, -0.048], [0.0, 3.931, -0.048], [-7.861, 9.827, 1.39], [-3.93, 5.896, 1.39], [-7.861, 5.896, 1.39], [0.0, 1.965, 1.39], [0.0, 5.896, 1.39], [-9.826, 9.827, 2.83], [-5.896, 5.896, 2.83], [-5.896, 9.827, 2.83], [-1.965, 1.965, 2.83], [-1.965, 5.896, 2.83], [-9.826, 7.862, 4.172], [-5.896, 3.931, 4.172], [-5.896, 7.862, 4.172], [1.965, 3.931, 4.172], [-1.965, 3.931, 4.172], [-7.861, 7.862, 5.513], [-3.93, 3.931, 5.513], [-3.93, 7.862, 5.513], [0.0, 0.0, 5.513], [0.0, 3.931, 5.513], [-7.856, 9.826, 6.944], [-3.912, 5.896, 6.958], [-7.858, 5.89, 6.949], [0.0, 1.97, 6.948], [-0.016, 5.897, 6.956], [-1.974, 1.973, 8.372], [1.972, 1.971, 8.379], [-5.885, 5.887, 8.378], [-5.894, 9.815, 8.386], [-1.963, 5.896, 8.436], [-9.821, 7.861, 9.706], [1.982, 3.948, 9.708], [-5.91, 7.839, 9.721], [-5.878, 3.956, 9.764], [-1.971, 3.901, 9.761], [-7.844, 11.787, 11.043], [0.031, 3.9, 11.041], [-3.95, 7.882, 11.042], [-7.878, 7.87, 11.065], [-3.921, 3.925, 11.147], [0.264, 1.957, 12.521], [-7.838, 9.844, 12.502], [-8.111, 5.884, 12.526], [-3.757, 5.989, 12.539], [-0.134, 5.792, 12.538], [-4.097, 8.02, 14.612], [0.246, 3.697, 14.618], [-1.928, 5.857, 14.66], [-9.39, 9.357, 14.638], [-6.252, 10.215, 14.644], [-0.618, 0.597, 14.642], [-7.158, 7.178, 14.648], [-2.776, 2.796, 14.667], [-4.996, 4.984, 14.666], [-8.047, 10.644, 16.359], [-7.594, 8.927, 16.359], [-10.664, 8.034, 16.359], [0.68, 1.916, 16.36], [-8.907, 7.606, 16.359], [-8.457, 5.865, 16.361], [1.997, 3.232, 16.358], [-1.042, 2.368, 16.367], [-4.545, 3.229, 16.373], [-3.684, 6.281, 16.369], [-6.733, 5.412, 16.366], [-0.164, 5.432, 16.369], [-3.233, 4.55, 16.372], [-5.844, 8.479, 16.36], [-5.416, 6.734, 16.365], [1.571, 4.978, 16.364], [-2.366, 7.597, 16.372], [-1.48, 4.115, 16.373], [-0.611, 0.611, 18.147], [-9.349, 9.351, 18.144], [-2.794, 2.797, 18.152], [0.259, 3.672, 18.15], [-4.982, 4.983, 18.152], [-1.924, 5.856, 18.153], [-7.165, 7.168, 18.148], [-4.105, 8.04, 18.151], [-6.289, 10.222, 18.144], [-8.04, 10.655, 19.927], [-8.913, 7.598, 19.928], [1.568, 4.976, 19.931], [0.695, 1.919, 19.926], [-4.547, 3.231, 19.934], [-1.488, 4.104, 19.929], [-6.73, 5.415, 19.932], [-3.672, 6.289, 19.927], [-5.857, 8.473, 19.928], [-10.654, 8.043, 19.928], [-7.597, 8.917, 19.927], [-1.046, 2.365, 19.931], [2.011, 3.238, 19.927], [-3.229, 4.55, 19.933], [-0.172, 5.422, 19.927], [-5.414, 6.734, 19.932], [-2.356, 7.607, 19.93], [-8.47, 5.86, 19.926], [-0.612, 0.613, 21.714], [-9.346, 9.349, 21.713], [-2.795, 2.797, 21.714], [0.261, 3.672, 21.715], [-4.979, 4.982, 21.714], [-1.923, 5.856, 21.716], [-7.163, 7.166, 21.714], [-4.107, 8.04, 21.716], [-6.29, 10.223, 21.713], [-8.04, 10.655, 23.5], [-8.914, 7.598, 23.499], [1.568, 4.977, 23.5], [0.695, 1.919, 23.497], [-4.546, 3.232, 23.503], [-1.489, 4.104, 23.498], [-6.729, 5.416, 23.501], [-3.672, 6.289, 23.498], [-5.855, 8.472, 23.499], [-10.653, 8.042, 23.499], [-7.596, 8.916, 23.498], [-1.046, 2.365, 23.501], [2.011, 3.238, 23.497], [-3.229, 4.55, 23.501], [-0.172, 5.422, 23.497], [-5.412, 6.734, 23.502], [-2.355, 7.607, 23.498], [-8.468, 5.86, 23.5], [-0.615, 0.614, 25.277], [-9.344, 9.344, 25.278], [-2.796, 2.798, 25.277], [0.261, 3.672, 25.279], [-4.976, 4.981, 25.28], [-1.923, 5.855, 25.28], [-7.159, 7.164, 25.28], [-4.107, 8.044, 25.281], [-6.291, 10.224, 25.28]]}}, {"contact_face": "(0001)", "contact_strains_percent": [5.3, 1.3], "area_angstrom2": 46.3, "formula": "As12B40Ga24P15Zr25", "electron_barrier_eV": 0.85, "hole_barrier_eV": 0.96, "interface_energy_J_per_m2": 1.24, "k_mesh": [6, 4, 1], "largest_force_eV_per_angstrom": 0.051, "relaxation_settled": true, "thickest_mixed_layer_angstrom": 0.0, "contact_atoms": 65, "contact_atoms_over_3.6_angstrom_from_the_semiconductors": 55, "structure_from_the_learned_potential": {"lattice_angstrom": [[3.93, 3.931, 0.0], [-7.861, 3.931, 0.0], [-1.947, 2.097, 40.017]], "species": ["B", "B", "B", "B", "B", "B", "B", "B", "B", "B", "Zr", "Zr", "Zr", "Zr", "Zr", "P", "P", "P", "Ga", "Ga", "Ga", "As", "As", "As", "Ga", "Ga", "Ga", "P", "P", "P", "Ga", "Ga", "Ga", "As", "As", "As", "Ga", "Ga", "Ga", "P", "P", "P", "Ga", "Ga", "Ga", "As", "As", "As", "Ga", "Ga", "Ga", "P", "P", "P", "Ga", "Ga", "Ga", "As", "As", "As", "Ga", "Ga", "Ga", "P", "P", "P", "Zr", "Zr", "Zr", "Zr", "Zr", "B", "B", "B", "B", "B", "B", "B", "B", "B", "B", "Zr", "Zr", "Zr", "Zr", "Zr", "B", "B", "B", "B", "B", "B", "B", "B", "B", "B", "Zr", "Zr", "Zr", "Zr", "Zr", "B", "B", "B", "B", "B", "B", "B", "B", "B", "B", "Zr", "Zr", "Zr", "Zr", "Zr"], "cartesian_positions_angstrom": [[-2.303, 3.552, -16.169], [2.661, 3.797, -16.157], [-5.974, 4.571, -16.154], [-3.597, 2.252, -16.152], [0.843, 4.314, -16.144], [-0.462, 3.028, -16.145], [0.034, 1.158, -16.141], [-2.823, 5.381, -16.139], [-4.681, 5.876, -16.137], [-5.46, 2.764, -16.137], [-0.993, 4.867, -14.522], [-1.799, 1.734, -14.48], [-3.395, 7.219, -14.477], [1.39, 2.438, -14.471], [-4.11, 4.051, -14.449], [-2.074, 3.639, -12.544], [-5.905, 4.255, -12.523], [2.083, 3.963, -12.517], [0.003, 3.89, -11.255], [-3.959, 3.935, -11.138], [-7.827, 3.94, -11.112], [-0.044, 5.855, -9.784], [0.004, 1.989, -9.731], [-3.893, 5.894, -9.718], [-1.992, 1.964, -8.334], [-5.883, 5.909, -8.302], [-1.951, 5.88, -8.274], [-5.891, 3.933, -6.962], [1.965, 3.94, -6.966], [-1.97, 3.912, -6.957], [-3.93, 3.931, -5.61], [0.0, 0.0, -5.61], [0.0, 3.931, -5.61], [-3.93, 5.896, -4.171], [0.0, 1.965, -4.171], [0.0, 5.896, -4.171], [-5.896, 5.896, -2.731], [-1.965, 1.965, -2.731], [-1.965, 5.896, -2.731], [-5.896, 3.931, -1.39], [1.965, 3.931, -1.39], [-1.965, 3.931, -1.39], [-3.93, 3.931, -0.048], [0.0, 0.0, -0.048], [0.0, 3.931, -0.048], [-3.93, 5.896, 1.39], [0.0, 1.965, 1.39], [0.0, 5.896, 1.39], [-5.896, 5.896, 2.83], [-1.965, 1.965, 2.83], [-1.965, 5.896, 2.83], [-5.896, 3.931, 4.172], [1.965, 3.931, 4.172], [-1.965, 3.931, 4.172], [-3.93, 3.931, 5.513], [0.0, 0.0, 5.513], [0.0, 3.931, 5.513], [-3.894, 5.921, 6.977], [-0.003, 1.949, 6.935], [-0.034, 5.892, 6.944], [-1.983, 1.943, 8.321], [1.965, 1.987, 8.341], [-1.943, 5.893, 8.465], [-2.03, 3.813, 9.734], [1.695, 3.945, 9.732], [-5.638, 4.04, 9.754], [1.778, 2.184, 11.676], [-0.529, 4.556, 11.688], [-3.755, 3.809, 11.692], [-1.389, 1.484, 11.697], [-2.978, 6.945, 11.734], [-0.045, 2.765, 13.358], [-2.41, 5.103, 13.36], [-1.126, 6.407, 13.361], [0.449, 0.902, 13.362], [3.065, 3.543, 13.36], [-3.187, 1.982, 13.361], [-4.28, 5.608, 13.372], [1.263, 4.055, 13.373], [-1.893, 3.284, 13.377], [-5.58, 4.313, 13.386], [-1.371, 1.442, 15.12], [1.766, 2.224, 15.123], [-3.733, 3.795, 15.121], [-0.584, 4.587, 15.117], [-2.952, 6.936, 15.121], [3.085, 3.542, 16.868], [-5.562, 4.326, 16.868], [-3.202, 1.969, 16.867], [-0.059, 2.756, 16.867], [-2.416, 5.113, 16.868], [0.456, 0.909, 16.868], [-4.261, 5.626, 16.868], [-1.901, 3.269, 16.869], [1.243, 4.055, 16.869], [-1.117, 6.412, 16.868], [-1.374, 1.44, 18.618], [1.771, 2.226, 18.618], [-3.732, 3.798, 18.618], [-0.587, 4.585, 18.619], [-2.946, 6.943, 18.619], [3.087, 3.543, 20.37], [-5.56, 4.33, 20.37], [-3.203, 1.97, 20.369], [-0.058, 2.756, 20.369], [-2.415, 5.116, 20.37], [0.456, 0.912, 20.37], [-4.259, 5.629, 20.37], [-1.901, 3.269, 20.371], [1.242, 4.056, 20.371], [-1.115, 6.413, 20.37], [-1.376, 1.438, 22.119], [1.771, 2.231, 22.116], [-3.728, 3.8, 22.117], [-0.59, 4.582, 22.12], [-2.94, 6.951, 22.116]]}, "structure_relaxed_in_r2scan": {"lattice_angstrom": [[3.93, 3.931, 0.0], [-7.861, 3.931, 0.0], [-1.96, 2.099, 39.998]], "species": ["B", "B", "B", "B", "B", "B", "B", "B", "B", "B", "Zr", "Zr", "Zr", "Zr", "Zr", "P", "P", "P", "Ga", "Ga", "Ga", "As", "As", "As", "Ga", "Ga", "Ga", "P", "P", "P", "Ga", "Ga", "Ga", "As", "As", "As", "Ga", "Ga", "Ga", "P", "P", "P", "Ga", "Ga", "Ga", "As", "As", "As", "Ga", "Ga", "Ga", "P", "P", "P", "Ga", "Ga", "Ga", "As", "As", "As", "Ga", "Ga", "Ga", "P", "P", "P", "Zr", "Zr", "Zr", "Zr", "Zr", "B", "B", "B", "B", "B", "B", "B", "B", "B", "B", "Zr", "Zr", "Zr", "Zr", "Zr", "B", "B", "B", "B", "B", "B", "B", "B", "B", "B", "Zr", "Zr", "Zr", "Zr", "Zr", "B", "B", "B", "B", "B", "B", "B", "B", "B", "B", "Zr", "Zr", "Zr", "Zr", "Zr"], "cartesian_positions_angstrom": [[-2.28, 3.542, -16.159], [2.67, 3.783, -16.148], [-5.963, 4.556, -16.149], [-3.578, 2.243, -16.148], [0.867, 4.3, -16.139], [-0.443, 3.017, -16.141], [0.049, 1.144, -16.139], [-2.803, 5.369, -16.142], [-4.666, 5.859, -16.134], [-5.442, 2.746, -16.145], [-0.979, 4.848, -14.499], [-1.782, 1.724, -14.478], [-3.367, 7.209, -14.466], [1.41, 2.421, -14.462], [-4.1, 4.032, -14.464], [-2.082, 3.653, -12.532], [-5.904, 4.27, -12.519], [2.04, 3.971, -12.502], [-0.024, 3.915, -11.245], [-3.976, 3.946, -11.147], [-7.828, 3.945, -11.13], [-0.048, 5.877, -9.761], [-0.005, 1.994, -9.73], [-3.904, 5.902, -9.711], [-1.991, 1.971, -8.322], [-5.894, 5.911, -8.298], [-1.961, 5.887, -8.265], [-5.894, 3.939, -6.953], [1.963, 3.944, -6.957], [-1.969, 3.92, -6.946], [-3.93, 3.931, -5.61], [0.0, 0.0, -5.61], [0.0, 3.931, -5.61], [-3.93, 5.896, -4.171], [0.0, 1.965, -4.171], [0.0, 5.896, -4.171], [-5.896, 5.896, -2.731], [-1.965, 1.965, -2.731], [-1.965, 5.896, -2.731], [-5.896, 3.931, -1.39], [1.965, 3.931, -1.39], [-1.965, 3.931, -1.39], [-3.93, 3.931, -0.048], [0.0, 0.0, -0.048], [0.0, 3.931, -0.048], [-3.93, 5.896, 1.39], [0.0, 1.965, 1.39], [0.0, 5.896, 1.39], [-5.896, 5.896, 2.83], [-1.965, 1.965, 2.83], [-1.965, 5.896, 2.83], [-5.896, 3.931, 4.172], [1.965, 3.931, 4.172], [-1.965, 3.931, 4.172], [-3.93, 3.931, 5.513], [0.0, 0.0, 5.513], [0.0, 3.931, 5.513], [-3.915, 5.926, 6.975], [-0.009, 1.95, 6.938], [-0.038, 5.899, 6.948], [-1.987, 1.949, 8.342], [1.95, 2.015, 8.37], [-1.962, 5.916, 8.469], [-2.05, 3.848, 9.728], [1.601, 3.963, 9.734], [-5.649, 4.057, 9.759], [1.8, 2.18, 11.669], [-0.519, 4.537, 11.681], [-3.743, 3.794, 11.71], [-1.376, 1.459, 11.689], [-2.943, 6.92, 11.728], [-0.029, 2.752, 13.358], [-2.397, 5.084, 13.364], [-1.114, 6.392, 13.366], [0.461, 0.889, 13.361], [3.082, 3.528, 13.363], [-3.172, 1.968, 13.362], [-4.27, 5.593, 13.372], [1.278, 4.047, 13.369], [-1.876, 3.276, 13.373], [-5.571, 4.296, 13.383], [-1.364, 1.433, 15.115], [1.781, 2.21, 15.115], [-3.723, 3.783, 15.119], [-0.57, 4.571, 15.115], [-2.942, 6.927, 15.117], [3.092, 3.532, 16.865], [-5.555, 4.316, 16.863], [-3.194, 1.96, 16.866], [-0.05, 2.748, 16.866], [-2.409, 5.104, 16.866], [0.463, 0.897, 16.867], [-4.255, 5.613, 16.866], [-1.892, 3.257, 16.864], [1.251, 4.044, 16.863], [-1.109, 6.401, 16.867], [-1.37, 1.432, 18.612], [1.779, 2.216, 18.612], [-3.726, 3.789, 18.612], [-0.578, 4.573, 18.611], [-2.938, 6.933, 18.611], [3.093, 3.536, 20.355], [-5.553, 4.322, 20.357], [-3.198, 1.961, 20.36], [-0.055, 2.747, 20.361], [-2.412, 5.108, 20.357], [0.462, 0.9, 20.357], [-4.252, 5.618, 20.361], [-1.896, 3.257, 20.357], [1.246, 4.044, 20.357], [-1.11, 6.403, 20.359], [-1.374, 1.432, 22.109], [1.778, 2.218, 22.107], [-3.724, 3.792, 22.103], [-0.582, 4.569, 22.106], [-2.935, 6.939, 22.105]]}}], "notes_on_the_results": {"notes": ["in cells 1 and 2 the two interfaces together are rich in the semiconductor's anions, as the search could choose among a face's endings and add atoms; a real contact with fewer to draw on could have another barrier", "the search could add or remove atoms at the chemical potentials given, as if from a reservoir, and the interface energy includes what that gained; had the two crystals been their only source, with pure elements left over or the alloy's proportions shifted, the same cells would give 3.04 J/m², or less if those elements reacted in turn", "along (001) this ordered alloy is a stack of pure planes, and the search tried only three of each face's four endings, so which parent compound's layer meets the contact, and a surplus of up to a plane, may come from that limit or from only a slight preference"]}, "run_times": ["structure search with the learned potential PET-MAD, 5 runs (116 to 257 atoms): 598 to 1,085 s each on 16 vCPUs (AMD EPYC).", "r²SCAN relaxation in our DFT code, 2 runs (116 to 212 atoms): 224 to 424 s each on 16 vCPUs (AMD EPYC, Intel Xeon).", "r²SCAN single point in our DFT code (212 atoms): 240 s on 60 vCPUs (AMD EPYC).", "r²SCAN single point in our DFT code (116 atoms): 156 s on 16 vCPUs (AMD EPYC)."]}